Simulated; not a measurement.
{"series": "Capture at the levels of Ta_Hf in monoclinic HfO₂", "what_changes": "the charge", "about": "These values are gathered from the members' own records, and the series may have further members that aren't given here. A pair of members is compared in the methods that have both. The methods disagree on it if two put it in opposite orders, each by more than any stated margin, and it's otherwise too close to tell if one is within that margin. Signs are counted likewise. A percentage is null where the mean size is within the margin. Agreement between methods doesn't show that they're right.", "quantities": [{"quantity": "the level above the valence band, in eV", "methods_and_checks": ["DFT, in supercells of 120 to 224 sites, with the screened hybrid HSE06, r²SCAN with 1/ε∞ of exact exchange (DD-r²SCAN), the middle-range hybrid HISS and plain r²SCAN. Each has its own band edges and its own curves, along the line between the two charges' minima. A small v is a vacancy. HSE06's levels passed their lab check, missing 55 measured ones, mostly in Si, Ge and GaN, by 0.13 eV on average (10% of the gap), while HISS's and r²SCAN's failed it. HSE06's differences within a host missed by 0.14 eV, nearly their own mean size, its only three in oxides were about 0.4 eV too shallow, and no gate oxide or silicon nitride was checked."], "members": [{"member": "(+1/0)", "HSE06": 4.58, "DD-r²SCAN": 4.96, "HISS": 5.07, "r²SCAN": 3.86}, {"member": "(0/-1)", "HSE06": 5.19, "DD-r²SCAN": 5.59, "HISS": 5.85, "r²SCAN": 4.34}], "agreement": {"margin": 0.03, "all methods": {"on_each_member's_sign": {"agree": 2, "disagree": 0}, "on_each_pair's_order": {"disagree": 0}}, "DD-r²SCAN against HSE06": {"on_each_member's_sign": {"agree": 2, "disagree": 0}, "on_each_pair's_order": {"disagree": 0}, "mean_difference": 0.39, "mean_absolute_difference_as_percent_of_the_mean_size": 8.0, "mean_absolute_difference_in_changes_between_members_as_percent_of_their_mean_size": 3.3}, "HISS against HSE06": {"on_each_member's_sign": {"agree": 2, "disagree": 0}, "on_each_pair's_order": {"disagree": 0}, "mean_difference": 0.575, "mean_absolute_difference_as_percent_of_the_mean_size": 11.8, "mean_absolute_difference_in_changes_between_members_as_percent_of_their_mean_size": 27.9}, "r²SCAN against HSE06": {"on_each_member's_sign": {"agree": 2, "disagree": 0}, "on_each_pair's_order": {"disagree": 0}, "mean_difference": -0.785, "mean_absolute_difference_as_percent_of_the_mean_size": 16.1, "mean_absolute_difference_in_changes_between_members_as_percent_of_their_mean_size": 21.3}}}, {"quantity": "the mean of the two charges' relaxation energies, in eV", "methods_and_checks": ["DFT, in supercells of 120 to 224 sites, with the screened hybrid HSE06, r²SCAN with 1/ε∞ of exact exchange (DD-r²SCAN), the middle-range hybrid HISS and plain r²SCAN. Each has its own band edges and its own curves, along the line between the two charges' minima. A small v is a vacancy. These missed their lab check: 20 in HSE06, mostly in GaN, were too large by 0.17 eV on average (53% of their mean), as an offset and not a factor, though changes within a host were good to 28%."], "members": [{"member": "(+1/0)", "note": "r²SCAN's rests on an extended curve.", "HSE06": 0.87, "DD-r²SCAN": 0.92, "HISS": 0.96, "r²SCAN": 0.76}, {"member": "(0/-1)", "note": "r²SCAN's rests on an extended curve.", "HSE06": 0.79, "DD-r²SCAN": 0.87, "HISS": 0.91, "r²SCAN": 0.67}], "agreement": {"margin": 0.03, "all methods": {"on_each_member's_sign": {"agree": 2, "disagree": 0}, "on_each_pair's_order": {"disagree": 0}}, "DD-r²SCAN against HSE06": {"on_each_member's_sign": {"agree": 2, "disagree": 0}, "on_each_pair's_order": {"disagree": 0}, "mean_difference": 0.065, "mean_absolute_difference_as_percent_of_the_mean_size": 7.8, "mean_absolute_difference_in_changes_between_members_as_percent_of_their_mean_size": 37.5}, "HISS against HSE06": {"on_each_member's_sign": {"agree": 2, "disagree": 0}, "on_each_pair's_order": {"disagree": 0}, "mean_difference": 0.105, "mean_absolute_difference_as_percent_of_the_mean_size": 12.7, "mean_absolute_difference_in_changes_between_members_as_percent_of_their_mean_size": 37.5}, "r²SCAN against HSE06": {"on_each_member's_sign": {"agree": 2, "disagree": 0}, "on_each_pair's_order": {"disagree": 0}, "mean_difference": -0.115, "mean_absolute_difference_as_percent_of_the_mean_size": 13.9, "mean_absolute_difference_in_changes_between_members_as_percent_of_their_mean_size": 12.5}}}, {"quantity": "the classical barrier to capturing an electron, in eV, where the level is in the gap and the curves give one under 2.5", "methods_and_checks": ["DFT, in supercells of 120 to 224 sites, with the screened hybrid HSE06, r²SCAN with 1/ε∞ of exact exchange (DD-r²SCAN), the middle-range hybrid HISS and plain r²SCAN. Each has its own band edges and its own curves, along the line between the two charges' minima. A small v is a vacancy. These missed their lab check: half of 16 in HSE06 were 0.12 to 2.3 eV where the measured activation energy is under 0.09, so a high one doesn't show that the real capture is slow."], "members": [{"member": "(+1/0)", "note": "HSE06's and r²SCAN's rest on an extended curve.", "HSE06": 0.03, "HISS": 0.09, "r²SCAN": 0.0}, {"member": "(0/-1)", "note": "DD-r²SCAN's rests on an extended curve.", "HSE06": 0.02, "DD-r²SCAN": 0.01, "HISS": 0.01, "r²SCAN": 0.06}]}]}